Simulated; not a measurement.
{"title": "HF splitting its H–F bond over SnF and O, with a second HF as the proton's relay, on fluorinated rutile SnO₂(110), with 4.7 terminal F and 4.7 bridging F per nm²", "sort": "a cation's further halogenation", "process": "chemical etching, by neutral molecules or atoms in a vacuum, with no ions, light or solvent", "equation": "*SnF + *O + HF(g) + HF(g) → *SnF–F + *O–H + HF(g)", "notation": "A star marks an atom that is bound to the rest of the solid, a dot a dangling bond, and (g) one molecule or atom in the gas. A cation is written with every halogen that touches it, shared ones included, and without its other anions, so that isn't its valence.", "surface": "fluorinated rutile SnO₂(110), with 4.7 terminal F and 4.7 bridging F per nm².", "molecules": ["HF, hydrogen fluoride"], "series": [{"series": "A molecule parts over two of the surface's atoms (the etchant: HF; the surface: fluorinated rutile SnO₂(110), with 4.7 terminal F and 4.7 bridging F per nm²; the site: 1; the cation's halogens: F; the atoms to which its halves are drawn: Sn and O)", "what_changes": "the proton's relay", "here": "HF"}, {"series": "A molecule parts over two of the surface's atoms (the etchant: HF; the proton's relay: HF; the cation's halogens: F; the atoms to which its halves are drawn: a cation and O)", "what_changes": "the surface and its site", "here": "fluorinated rutile SnO₂(110), with 4.7 terminal F and 4.7 bridging F per nm²; site 1, Sn and O"}], "method": {"slab": "The slab was cut from the bulk crystal, with 4 trilayers, of which the lowest 2 are held. Some of the top layer's O were each exchanged for two F, at places that were sought with the learned potential PET-MAD and ranked in r²SCAN+rVV10. Its back has the same ending, which is held too. For this record DFT relaxed all but the 78 held atoms of the slab's 156 (Sn₄₈O₈₄F₂₄), in a periodic cell of 11.71 by 11.71 Å at 70° (1.29 nm²) that is 30 Å high. The cell's sides and the held atoms' places were set beforehand, with our DFT code, another plane-wave PAW code.", "dft": "Plane-wave PAW DFT in VASP 6.6.1, with a cutoff of 500 eV, the Γ point alone, Gaussian smearing of 0.01 eV and a dipole correction. Each gas is one molecule in a box, at the same cutoff. The PAW datasets are VASP's F_GW_new, H_GW, O_GW_new and Sn_d, whose projectors are applied in real space on slabs. Structures were converged on r²SCAN+rVV10's own forces, to 0.03 eV/Å unless a doubt says otherwise, by our optimiser, in which a learned potential only chooses the next point. Each energy is then a single point from a fresh start, with its total moment held at a whole number. Where a closed shell on a slab had orbitals that polarise easily, or a narrow gap, a start with opposed moments was tried too, and a triplet if that won, if the gap was narrow or, in r²SCAN+rVV10, if one atom had filled and empty levels close together. A molecule with a small gap was tried at other total moments. Other methods began from r²SCAN+rVV10's moments, and on a slab kept an open shell's total. The lowest state is given, and that search can miss a lower one. The values in HSE06-D3(BJ), rev-vdW-DF2 and RPBE are such single points on r²SCAN+rVV10's structures, and not those methods' own minima or saddles. RPBE has no dispersion term, so can put a state that dispersion binds, as it does a large adsorbed molecule, far too high. Short launches in RPBE start each run, seed its spins, and print the charges of r²SCAN+rVV10's orbitals, which they then hold still. Their energies and forces, of which VASP can warn, aren't used. HSE06's exact exchange is on VASP's coarser grid (PRECFOCK = Fast), which by an estimate puts about 1% of such cases off by 0.02 to 0.05 eV, or over 10% of a small value.", "search": "Paths were searched with the potential PET-MAD (PET-MAD-S 1.6, learned from r²SCAN without spin), with D3(BJ) added. From 5 choices of reacting atoms it relaxed 185 poses with the bonds half made, tried to climb from 14 of them to saddles, and drove the bonds from 16 other starts, and found 16 paths, repeats included. 5 of the lowest paths were then tried in DFT. The record gives one that runs downhill from the gas if there is one, and otherwise the lowest, preferring those without side reactions. Each saddle has a negative curvature in DFT, and was followed down on both sides. A lower path, or another reaction altogether, may exist. Any barrier between the gas and the path's start wasn't searched for in DFT. Beside those counts, a second search from 29 new starts, with another learned potential, offered DFT two further paths. The path that is given came from it. The lowest product was also sought by a second search, from new starts.", "zero_point_terms": "They are harmonic, from the vibrations of 13 atoms at and around the reacting bonds, with all the others held. DFT's are from central differences of 0.03 Å, which soften the turning of an X–H, so that a free H₂'s or HF's reads up to about 200i cm⁻¹. "}, "known_errors": ["This sort of step hasn't been checked against measurements. Where 17 saddles from the same search were set against experiments, mostly for small molecules on silicon and metals, r²SCAN+rVV10's energy from the gas was off by 0.38 eV on average (70% of their mean size), and too low in 16. These checks, and any counts of repeated searches, are from calculations in our DFT code, another code. The quickest 26 of 28 steps that were searched afresh in both codes had the same sort of outcome, though in one a search found only a part of the path. Their r²SCAN+rVV10 barriers and other energies differed by a mean 0.018 eV (under 2%), and by at most 0.05 eV but for two reaction energies (0.13 and 0.28 eV), whose searches probably found different products. The other 2 weren't compared.", "In a random 44 steps with a whole barrier, a harder search from another seed moved that by a mean 0.04 eV (3%), and lowered no highest saddle by over 0.05 eV, but in two it found only a barrier 0.3 or 0.5 eV (5 or 48%) higher. Of eight with a partial or stray path, it lowered one by 1.05 eV (75% of those barriers' mean). Of 11 with no barrier, it gave a saddle in one. ", "Energies are electronic ones, extrapolated to no smearing, with no zero-point, thermal or entropy terms and no spin–orbit coupling. They hold for this slab and coverage, and the slab's size wasn't varied for this case."], "doubts": ["Binding on this face changes with the number of layers. On the bare slab, split water is bound about 0.1 eV (6%) more weakly than with five or six.", "Some of these results are doubtful; see the notes after them."], "reacting_bonds": {"mechanism_searched": "The molecule's F goes to Sn. Its H goes to O. The proton goes by way of a second HF, which takes it and gives up one of its own.", "site_and_mechanism": "over two bonded atoms", "bonds_to_form": ["Sn139–F157", "F159–H158", "O127–H160"], "bonds_to_break": ["F157–H158", "F159–H160"], "bonds_free_to_break_or_stay": ["Sn139–O127"]}, "outcome": "One saddle was found on the path. The step's largest rise is from the adsorbed complex to the products apart. The reacting atom loses a halogen on the way, so the path doesn't end in the named product.", "values": [{"quantity": "barrier, for a later part of the step, on a path to another product", "definition": "The energy of the saddle less that of the adsorbed complex. The path itself starts 0.55 eV above the latter, and no barrier between those two was calculated.", "eV": {"r²SCAN+rVV10": 1.36, "HSE06-D3(BJ)": 1.51, "rev-vdW-DF2": 1.34, "RPBE": 1.69}, "agreement": "The slab's 3 methods with dispersion span 0.17 eV, or 12% of r²SCAN+rVV10's value.", "zero_point_term_to_add_eV": {"r²SCAN+rVV10": -0.08}}, {"quantity": "saddle's energy from the gas, for a later part of the step, on a path to another product", "definition": "The energy of the saddle less that of the reactants apart. It's negative where the saddle lies below the gas's level.", "eV": {"r²SCAN+rVV10": 0.37, "HSE06-D3(BJ)": 0.74, "rev-vdW-DF2": 0.58, "RPBE": 1.59}, "agreement": "The slab's 3 methods with dispersion agree on the sign, and span 0.37 eV, or 100% of r²SCAN+rVV10's value. RPBE, without dispersion, has the same sign as r²SCAN+rVV10.", "zero_point_term_to_add_eV": {"r²SCAN+rVV10": 0.09}}, {"quantity": "reverse barrier, for a part of the step, with further reactions", "definition": "The energy of the saddle less that of the path's end. It isn't that of the equation as written, since other bonds have changed too (in the path's end, Sn139–F151 parted).", "eV": {"r²SCAN+rVV10": 0.11, "HSE06-D3(BJ)": 0.16, "rev-vdW-DF2": 0.06, "RPBE": 0.09}, "agreement": "The slab's 3 methods with dispersion span 0.10 eV, or 91% of r²SCAN+rVV10's value.", "zero_point_term_to_add_eV": {"r²SCAN+rVV10": -0.11}}, {"quantity": "largest rise, with further reactions", "definition": "Each method's own largest rise from one state to a later one, between the reactants and the products, among the states that it calculated. In r²SCAN+rVV10 it's from the adsorbed complex to the products apart. It isn't that of the equation as written, since other bonds have changed too (in the surface after the step, Sn139–F151 parted).", "eV": {"r²SCAN+rVV10": 1.93, "HSE06-D3(BJ)": 1.88, "rev-vdW-DF2": 1.88, "RPBE": 1.82}, "agreement": "The slab's 3 methods with dispersion span 0.05 eV, or 3% of r²SCAN+rVV10's value.", "zero_point_term_to_add_eV": {"r²SCAN+rVV10": -0.03}}, {"quantity": "adsorption energy", "definition": "The energy of the adsorbed complex less that of the reactants apart. It's negative where the gas binds, before it reacts. Only places near the reacting sites were searched.", "eV": {"r²SCAN+rVV10": -0.99, "HSE06-D3(BJ)": -0.77, "rev-vdW-DF2": -0.76, "RPBE": -0.1}, "agreement": "The slab's 3 methods with dispersion agree on the sign, and span 0.23 eV, or 23% of r²SCAN+rVV10's value. RPBE, without dispersion, has the same sign as r²SCAN+rVV10.", "zero_point_term_to_add_eV": {"r²SCAN+rVV10": 0.17}}, {"quantity": "reaction energy, with further reactions", "definition": "The energy of the products apart less that of the reactants apart. It's negative where the step releases energy. The surface after was relaxed from this path's end, and may not be in its lowest form. It isn't that of the equation as written, since other bonds have changed too (in the surface after the step, Sn139–F151 parted).", "eV": {"r²SCAN+rVV10": 0.95, "HSE06-D3(BJ)": 1.11, "rev-vdW-DF2": 1.12, "RPBE": 1.72}, "agreement": "The slab's 3 methods with dispersion agree on the sign, and span 0.17 eV, or 18% of r²SCAN+rVV10's value. RPBE, without dispersion, has the same sign as r²SCAN+rVV10.", "zero_point_term_to_add_eV": {"r²SCAN+rVV10": 0.14}}, {"quantity": "reaction energy before anything leaves, with further reactions", "definition": "The energy of the path's end less that of the reactants apart. It isn't that of the equation as written, since other bonds have changed too (in the path's end, Sn139–F151 parted).", "eV": {"r²SCAN+rVV10": 0.26, "HSE06-D3(BJ)": 0.58, "rev-vdW-DF2": 0.52, "RPBE": 1.49}, "agreement": "The slab's 3 methods with dispersion agree on the sign, and span 0.32 eV, or 123% of r²SCAN+rVV10's value. RPBE, without dispersion, has the same sign as r²SCAN+rVV10.", "zero_point_term_to_add_eV": {"r²SCAN+rVV10": 0.2}}, {"quantity": "desorption energy of what leaves, with further reactions", "definition": "The energy of the products apart less that of the path's end. It includes the surface's relaxation afterwards, and no barrier to it was searched for. It isn't that of the equation as written, since other bonds have changed too (in the surface after the step, Sn139–F151 parted; in the path's end, Sn139–F151 parted).", "eV": {"r²SCAN+rVV10": 0.69, "HSE06-D3(BJ)": 0.53, "rev-vdW-DF2": 0.6, "RPBE": 0.23}, "agreement": "The slab's 3 methods with dispersion agree on the sign, and span 0.16 eV, or 23% of r²SCAN+rVV10's value. RPBE, without dispersion, has the same sign as r²SCAN+rVV10.", "zero_point_term_to_add_eV": {"r²SCAN+rVV10": -0.06}}], "notes": ["A separate search over sites and conformers found no product of this equation alone that lies more than 0.05 eV below this path's."], "states": {"about": "All of these are r²SCAN+rVV10's, unless a key names another method. An atom's number is its place in the cell, and a bonded neighbour is any atom within about 1.3 times the sum of the covalent radii, which at a saddle can be a mere contact. Energies count from the surface before the step, with any arriving gas far away. An imaginary wavenumber is from DFT's curvature along a direction that the optimiser's model gave, so its size is roughly a lower limit. Stiff vibrations are the harmonic ones above 1300 cm⁻¹, of the atoms around the reacting bonds alone. A slab's gap and edges are those of the whole thin slab at its k-points, surface states and underside included, so they aren't the material's own. Where a molecule has no bound empty level, its LUMO is a state of its box. The dipole is the whole cell's, and is positive where its positive end is on top. Bader's charges are from VASP's smooth valence density, in basins that critic2 found, and in tests lay up to 0.23 e from those of our DFT code (about 6% of Si's, and 10% of H's). ", "in_order": [{"state": "the surface before the step", "is": "a minimum", "lengths_Å": {"Sn139–O127": 2.09}, "bonded_neighbours_Å": {"O127": "Sn134 2.02, Sn139 2.09, Sn140 2.09", "Sn139": "F151 1.90, O127 2.09, O123 2.09, O121 2.09, O131 2.09, O109 2.09"}, "bader_charges_e": {"O127": -1.27, "Sn139": 2.61}, "gap_eV": {"r²SCAN+rVV10": 2.16, "HSE06-D3(BJ)": 3.25}, "band_edges_from_the_vacuum_eV": {"r²SCAN+rVV10": {"highest_filled": -9.97, "lowest_empty": -7.81}, "HSE06-D3(BJ)": {"highest_filled": -10.97, "lowest_empty": -7.72}}, "dipole_e_Å": -0.04}, {"state": "the first arriving gas", "is": "a molecule of HF", "lengths_Å": {"F157–H158": 0.92}, "stiff_vibrations_per_cm": [4055], "bonded_neighbours_Å": {"F157": "H158 0.92", "H158": "F157 0.92"}, "bader_charges_e": {"F157": -0.77, "H158": 0.77}, "homo_lumo_gap_eV": {"r²SCAN+rVV10": 9.72, "HSE06-D3(BJ)": 10.73}}, {"state": "the second arriving gas", "is": "a molecule of HF", "lengths_Å": {"F159–H160": 0.92}, "stiff_vibrations_per_cm": [4055], "bonded_neighbours_Å": {"F159": "H160 0.92", "H160": "F159 0.92"}, "bader_charges_e": {"F159": -0.77, "H160": 0.77}, "homo_lumo_gap_eV": {"r²SCAN+rVV10": 9.72, "HSE06-D3(BJ)": 10.73}}, {"state": "the adsorbed complex", "is": "a minimum off the path, the lowest that was found with the gas whole, which may lie at another site", "energy_eV": -0.99, "lengths_Å": {"F159–H158": 1.49, "F157–H158": 0.97, "F159–H160": 0.96, "F157–Sn134": 2.55, "H160–F151": 1.52}, "stiff_vibrations_per_cm": [3059, 3342], "bonded_neighbours_Å": {"Sn134": "O127 2.02, O124 2.02, O118 2.10, O116 2.10, F148 2.09, F146 2.10, F157 2.55", "F151": "Sn139 1.95", "F157": "H158 0.97, Sn134 2.55", "H158": "F157 0.97", "F159": "H160 0.96", "H160": "F159 0.96"}, "bader_charges_e": {"Sn134": 2.65, "F151": -0.73, "F157": -0.78, "H158": 0.78, "F159": -0.78, "H160": 0.79, "sum over the atoms from the gas": 0.01}, "gap_eV": {"r²SCAN+rVV10": 2.17, "HSE06-D3(BJ)": 3.25}, "dipole_e_Å": 0.05, "other_bonds_since_the_reactants": "Sn134–F157 formed"}, {"state": "the path's start", "is": "a minimum", "energy_eV": -0.44, "lengths_Å": {"Sn139–F157": 2.06, "F159–H158": 1.16, "O127–H160": 2.85, "F157–H158": 1.13, "F159–H160": 1.05, "Sn139–O127": 2.09}, "other_bonds_since_the_reactants": "Sn136–F151 and F152–H160 formed, and Sn139–F151 parted"}, {"state": "the saddle", "is": "a saddle", "energy_eV": 0.37, "lengths_Å": {"Sn139–F157": 2.02, "F159–H158": 1.07, "O127–H160": 1.29, "F157–H158": 1.24, "F159–H160": 1.11, "Sn139–O127": 2.19}, "angles_deg": {"H158–F157–Sn139": 113, "O127–Sn139–F157": 85, "F157–H158–F159": 157, "H160–F159–H158": 94, "F159–H160–O127": 167, "Sn139–O127–H160": 101}, "imaginary_wavenumber_per_cm": 588, "stiff_vibrations_per_cm": [1365, 1616, 2153], "bonded_neighbours_Å": {"O127": "Sn134 2.15, Sn140 2.19, Sn139 2.19", "Sn139": "F157 2.02, O131 2.02, O121 2.05, O109 2.05, O123 2.05, O127 2.19", "F157": "H158 1.24, Sn139 2.02", "H158": "F159 1.07, F157 1.24", "F159": "H158 1.07, H160 1.11", "H160": "F159 1.11"}, "bader_charges_e": {"O127": -1.29, "Sn139": 2.6, "F157": -0.72, "H158": 0.77, "F159": -0.73, "H160": 0.7}, "gap_eV": {"r²SCAN+rVV10": 2.07, "HSE06-D3(BJ)": 3.22}, "dipole_e_Å": 0.06, "other_bonds_since_the_reactants": "Sn136–F151 formed, and Sn139–F151 parted"}, {"state": "the path's end", "is": "a minimum", "energy_eV": 0.26, "lengths_Å": {"Sn139–F157": 1.94, "F159–H158": 0.95, "O127–H160": 1.04, "F157–H158": 1.66, "F159–H160": 1.47, "Sn139–O127": 2.24}, "stiff_vibrations_per_cm": [1374, 2473, 3508], "bonded_neighbours_Å": {"O127": "H160 1.04, Sn134 2.17, Sn140 2.22, Sn139 2.24", "Sn139": "F157 1.94, O131 2.03, O121 2.04, O109 2.06, O123 2.06, O127 2.24", "F157": "Sn139 1.94", "H158": "F159 0.95", "F159": "H158 0.95", "H160": "O127 1.04"}, "bader_charges_e": {"O127": -1.33, "Sn139": 2.6, "F157": -0.71, "H158": 0.82, "F159": -0.78, "H160": 0.7}, "gap_eV": {"r²SCAN+rVV10": 2.03, "HSE06-D3(BJ)": 3.19}, "dipole_e_Å": -0.01, "other_bonds_since_the_reactants": "Sn136–F151 formed, and Sn139–F151 parted"}, {"state": "the surface after the step", "is": "a minimum", "lengths_Å": {"Sn139–F157": 1.91, "O127–H160": 0.99, "Sn139–O127": 2.26}, "stiff_vibrations_per_cm": [3365], "bonded_neighbours_Å": {"O127": "H160 0.99, Sn134 2.16, Sn140 2.22, Sn139 2.26", "Sn139": "F157 1.91, O121 2.03, O131 2.04, O109 2.06, O123 2.08, O127 2.26", "F157": "Sn139 1.91", "H160": "O127 0.99"}, "bader_charges_e": {"O127": -1.33, "Sn139": 2.6, "F157": -0.69, "H160": 0.71}, "gap_eV": {"r²SCAN+rVV10": 1.98, "HSE06-D3(BJ)": 3.15}, "band_edges_from_the_vacuum_eV": {"r²SCAN+rVV10": {"highest_filled": -9.93, "lowest_empty": -7.94}, "HSE06-D3(BJ)": {"highest_filled": -11.01, "lowest_empty": -7.86}}, "dipole_e_Å": -0.14, "other_bonds_since_the_reactants": "Sn136–F151 formed, and Sn139–F151 parted"}, {"state": "the leaving gas", "is": "a molecule of HF", "lengths_Å": {"F159–H158": 0.92}, "stiff_vibrations_per_cm": [4046], "bonded_neighbours_Å": {"H158": "F159 0.92", "F159": "H158 0.92"}, "bader_charges_e": {"H158": 0.74, "F159": -0.74}, "homo_lumo_gap_eV": {"r²SCAN+rVV10": 9.72, "HSE06-D3(BJ)": 10.72}}]}, "structures": {"about": "Positions in Å of the reacting groups and the atoms that hold them, with the vacuum along +z. The minima and saddles are r²SCAN+rVV10's. The slab is periodic in its plane, so two bonded atoms may be printed a cell apart.", "the path's start": "O109 7.17 0.87 16.02; O121 9.23 0.71 18.09; O123 6.60 -1.05 18.15; O127 5.10 1.12 18.13; O131 7.73 2.88 17.87; Sn134 3.88 2.80 17.88; Sn139 7.18 0.94 18.06; Sn140 4.52 -0.86 18.10; F152 4.49 -0.82 20.11; F157 7.23 0.98 20.12; H158 6.29 1.09 20.74; F159 5.26 1.02 21.27; H160 4.84 0.19 20.81", "the saddle": "O109 7.13 0.90 16.04; O121 9.28 0.70 18.04; O123 6.63 -1.05 18.05; O127 5.10 1.16 18.40; O131 7.76 2.85 17.88; Sn134 3.86 2.83 17.85; Sn139 7.25 0.90 18.09; Sn140 4.53 -0.93 18.14; F152 4.65 -1.00 20.05; F157 7.35 0.85 20.11; H158 6.31 1.24 20.67; F159 5.27 1.50 20.75; H160 5.06 1.30 19.68", "the path's end": "O109 7.13 0.90 16.06; O121 9.32 0.69 18.01; O123 6.63 -1.07 18.01; O127 5.08 1.16 18.40; O131 7.78 2.84 17.88; Sn134 3.84 2.85 17.84; Sn139 7.29 0.88 18.11; Sn140 4.55 -0.98 18.13; F152 4.66 -0.98 20.04; F157 7.30 0.81 20.05; H158 6.04 1.45 20.93; F159 5.11 1.60 20.86; H160 5.04 1.24 19.44"}, "notes_on_the_results": {"doubts": ["The path's start lies 0.55 eV above the adsorbed complex. No path up to it was converged, so a higher saddle may lie there.", "By the path's end, Sn139–F151 parted too. The equation doesn't show that, and the energies include it.", "By the path's start F151 has already moved by over 1 Å, with Sn136–F151 formed, and Sn139–F151 parted. No saddle was located for that, and one may lie higher."]}, "run_times": ["search for the step's paths with the learned potential PET-MAD and D3(BJ) (160 atoms): 6,762 s on 16 vCPUs (AMD EPYC).", "starts for a second search with the learned potential PET-MAD and D3(BJ) (160 atoms): 399 s on 8 vCPUs (AMD EPYC).", "searches for saddles and their ends with a learned potential, and not DFT (160 atoms): 55 s on one shared H100.", "single points on a second search's paths with the learned potential PET-MAD and D3(BJ) (160 atoms): 262 s on 4 vCPUs (AMD EPYC).", "r²SCAN+rVV10 relaxation in VASP, with the learned potential PET-MAD choosing the steps, 11 runs (156 to 160 atoms): 874 to 1,997 s each on 32 vCPUs (AMD EPYC, Intel Xeon).", "r²SCAN+rVV10 single point in VASP, after a rough start in RPBE, 14 runs (156 to 160 atoms): 414 to 1,125 s each on 32 vCPUs (AMD EPYC, Intel Xeon).", "r²SCAN+rVV10 relaxation of a molecule in VASP, with the learned potential PET-MAD choosing the steps, 2 runs (2 atoms): 46 to 112 s each on 8 vCPUs (AMD EPYC).", "r²SCAN+rVV10 single point of a molecule in VASP, after a rough start in RPBE, 2 runs (2 atoms): 94 to 110 s each on 8 vCPUs (AMD EPYC, Intel Xeon).", "r²SCAN+rVV10 search for saddles and their ends in VASP, with the learned potential PET-MAD choosing the steps (160 atoms): 16,752 s on 32 vCPUs (AMD EPYC).", "search for the lowest product with the learned potential PET-MAD and D3(BJ), 2 runs (158 to 160 atoms): 626 to 741 s each on 16 vCPUs (AMD EPYC).", "first guesses at the step's saddles with the learned potential PET-MAD and D3(BJ) (158 atoms): 412 s on 16 vCPUs (AMD EPYC).", "relaxations with a learned potential, and not DFT (158 atoms): 52 s on one shared H100.", "checks of the proposed structures with the learned potential PET-MAD and D3(BJ) (158 atoms): 28 s on 8 vCPUs (AMD EPYC).", "rev-vdW-DF2 single point of a molecule in VASP, after a rough start in RPBE, 2 runs (2 atoms): 34 to 47 s each on 8 vCPUs (AMD EPYC, Intel Xeon).", "RPBE single point of a molecule in VASP, after a rough start in RPBE, 2 runs (2 atoms): 20 to 21 s each on 8 vCPUs (AMD EPYC, Intel Xeon).", "HSE06-D3(BJ) single point of a molecule in VASP, after a rough start in RPBE, 2 runs (2 atoms): 30 to 34 s each on 8 vCPUs (AMD EPYC, Intel Xeon).", "rev-vdW-DF2 single point in VASP, after a rough start in RPBE, 5 runs (156 to 160 atoms): 366 to 580 s each on 16 vCPUs (AMD EPYC, Intel Xeon).", "RPBE single point in VASP, after a rough start in RPBE, 5 runs (156 to 160 atoms): 464 to 609 s each on 16 vCPUs (AMD EPYC, Intel Xeon).", "HSE06-D3(BJ) single point in VASP, after a rough start in RPBE, 5 runs (156 to 160 atoms): 2,088 to 3,374 s each on 32 vCPUs (AMD EPYC).", "r²SCAN+rVV10 force constants by finite differences in VASP, 5 runs (156 to 160 atoms): 12,106 to 22,717 s each on 32 vCPUs (AMD EPYC).", "r²SCAN+rVV10 force constants by finite differences in VASP, 2 runs (2 atoms): 263 to 401 s each on 8 vCPUs (AMD EPYC, Intel Xeon)."]}